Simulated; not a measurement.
{"formula": "BaAg2RhCl8", "space_group": "P-1", "property": "magnetic ground state among collinear orders", "method": {"name": "r²SCAN+rVV10", "program": "dft", "known_error": "On oxides and halides that come out as metals without a U in our tests, it told rightly whether a magnet has a net moment or is an antiferromagnet in 25 of 44, and gave moments to 32 of 38 that have no magnetic order. Its competing phases and elements may have used any of our builds. Put on one zero, their energies agreed within 0.13 meV per atom in nine of ten, but about one magnetic run in fifty ended in another state."}, "notes": ["The moments are spins alone, and a site's is that within a sphere whose radius is about 0.4 of its atom's shortest bond.", "A label such as Cl1 counts that element's sites, in the structure's order.", "Without a U, r²SCAN+rVV10 can turn an insulating oxide or halide with moments into a metal.", "r²SCAN+rVV10 can give a metal moments that are too large, or that the real one lacks, and can choose the wrong order."], "caution": "Some of these results are doubtful; see the notes after them.", "values": {"magnetic_order": "ferromagnetic", "kind_of_order_is_decided_in_this_method": false, "net_moment_μB_per_formula_unit": 0.89, "magnetisation_T": 0.036, "site_moments_μB": {"Ag": 0.16, "Rh": 0.07, "Cl1": 0.04, "Cl2": 0.07, "Cl3": 0.04, "Cl4": 0.05}, "spin_polarisation_at_fermi_level_percent": -46, "list_of_orders": [{"order": "spins opposed in all of the Ag–Ag pairs at 4.01 Å and all at 4.61 Å", "energy_meV_per_magnetic_atom": -0.5}, {"order": "spins opposed in all of the Ag–Ag pairs at 4.01 Å and none at 4.61 Å", "energy_meV_per_magnetic_atom": -0.2}, {"order": "parallel spins", "energy_meV_per_magnetic_atom": 0}, {"order": "no moments", "energy_meV_per_magnetic_atom": 7.3}]}, "structure": {"cell": {"a": 5.718, "b": 6.443, "c": 8.574, "alpha": 90.51, "beta": 94.53, "gamma": 112.23}, "sites": [["Ag", "2i", 0.0437, 0.5032, 0.7347], ["Ba", "1a", 0, 0, 0], ["Rh", "1b", 0, 0, 0.5], ["Cl", "2i", 0.2389, 0.2527, 0.3235], ["Cl", "2i", 0.2364, 0.7783, 0.4774], ["Cl", "2i", 0.2741, 0.2169, 0.7098], ["Cl", "2i", 0.3092, 0.6962, 0.9757]], "relaxed_in": "r²SCAN+rVV10", "starting_structure": "a calculated one from the Alexandria database"}, "ground_state": {"method": "r²SCAN+rVV10", "program": "dft", "energy_above_hull_meV_per_atom": 62}, "notes_on_the_results": {"notes": ["By their coarse meshes of k-points, the list's energies can be several meV off.", "The polarisation is averaged over about 0.1 eV, and is negative since it favours the minority spin.", "The crystal's strongest bonds, judged by their lengths, formed layers before its relaxation, and now form a three-dimensional network.", "The magnetic order is undecided, since the lowest states are too close to rank with confidence. One of them has opposed spins and no net moment, and the values are for another.", "No state is clearly lower than this one, of those found from ten collinear starts. The list's distances and energies, per Ag, are from rougher runs with fewer k-points, on the structure relaxed from parallel spins. With the full k-points, and relaxed only where that promised a gain, the best other state lies 0.4 meV per Ag lower. That is so slight that parallel spins are shown by convention. One rougher run, whose opposed spins are slight within the atomic spheres, ended 3.3 meV per Ag above parallel spins, and isn't counted among the other states.", "The majority spin has a gap of 1.73 eV, with the Fermi level within 0.05 eV of its lower edge."]}}